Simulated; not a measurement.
{"formula": "TiSn9O20", "space_group": "C2/m", "property": "point defect", "of": {"defect": "Sb on Sn's site", "site": ["Sn", "4i", 0.4012, 0, 0.9022]}, "method": {"name": "DD-RSH-CAM supercell at one k-point, with the atoms held where r²SCAN left them after a search in PBEsol, and corrected for its size", "program": "VASP 6.6.1, with our DFT code for the band gap and the permittivities, and pydefect 0.10.1 for the correction", "known_error": "Seventeen donors' levels were 0.19 eV from measured ones on average, but the six deeper than 0.1 eV were 0.4 off and the worst 1.7."}, "notes": ["VASP then ran DD-RSH-CAM on three of the defect's structures and on the perfect cell, with the atoms held. Those are the states that were stable in r²SCAN or might become so, and the hybrid hasn't tested any other charge. The valence-band top is the perfect cell's highest level, moved by r²SCAN's step from its k-point to the true top, and the gap of 4.5 eV is DD-RSH-CAM's by our DFT code. These values leave out spin–orbit coupling, which hardly changes the ground state's gap. DD-RSH-CAM's share of exact exchange falls from 100% at short range to 23% at long range, which is the inverse of the crystal's electronic permittivity, and is half way between at 0.3 Å. Where a band edge is made of d levels whose shell isn't full, DD-RSH-CAM's gap can be far too wide: by 1 to 3 eV in the monoxides from MnO to NiO (Liu et al., 2020, J. Phys.: Condens. Matter 32, 015502). In our tests it is 0.7 eV too wide in TiO₂, whose shell is empty, and in LiCoO₂, whose cobalt has no moment, it is 6.5 eV where HSE06 gives 4.2.", "But for a few atoms, the crystal's cell is nearly 5 copies of a smaller one. The smaller cell's bands and phonon branches are folded into this one's zone, so a gap may be direct, or a state or mode lie at Γ, only by that folding.", "Only the nearest neighbours are listed, so longer bonds may be left out.", "A shallow level's depth isn't the hybrid's own, since the model takes its mass and permittivity from the study in r²SCAN.", "The remaining notes are on the crystal's structure and ground state.", "The gap in r²SCAN is typically 20 to 30% too narrow, by our tests."], "values": {"host_band_gap_eV": 4.47, "stable_charges": [1, 0], "transition_levels": [{"charges": "+1/0", "above_valence_band_eV": 4.45, "below_conduction_band_eV": 0.02, "kind": "shallow donor"}]}, "structure": {"cell": {"a": 14.379, "b": 6.705, "c": 7.425, "beta": 92.48}, "sites": [["Ti", "2a", 0, 0, 0], ["Sn", "2c", 0, 0, 0.5], ["Sn", "4i", 0.1976, 0, 0.1988], ["Sn", "4i", 0.1994, 0, 0.7015], ["Sn", "4i", 0.3992, 0, 0.4013], ["Sn", "4i", 0.4012, 0, 0.9022], ["O", "4g", 0, 0.2987, 0], ["O", "4i", 0.0565, 0, 0.2469], ["O", "4i", 0.1329, 0, 0.9428], ["O", "4i", 0.2599, 0, 0.4554], ["O", "4i", 0.338, 0, 0.1451], ["O", "4i", 0.4618, 0, 0.6567], ["O", "8j", 0.1009, 0.1946, 0.5952], ["O", "8j", 0.1999, 0.3056, 0.1976]], "relaxed_in": "r²SCAN", "starting_structure": "a calculated one from the Materials Project"}, "ground_state": {"method": "r²SCAN", "program": "our DFT code", "energy_above_hull_meV_per_atom": 11, "magnetic_order": "none"}, "notes_on_the_results": {"notes": ["Charges from +1 to −1 were calculated, in a supercell of 90 atoms whose images lie 10.0 Å apart. There, at one mean-value k-point, away from Γ, VASP relaxed 13 defect structures with PBEsol, and then, with r²SCAN, the best at each charge that the defect held. A relaxation stops, often at its first step in the second functional, once it is predicted to gain under 4 meV more in the first or 8 meV in the second, and that gain is counted. One that runs out of steps may have up to 50 meV left. The size correction (after Kumagai and Oba) uses a static permittivity of 12.7 to 17.0 by axis. Of three sites it is on the one that is lowest at a charge of +1, by 0.04 and 0.11 eV in PBEsol. Its other charges were started only there, and on another site its levels may differ. Of the five sites that Sn has, only three were calculated.", "As the Fermi level rises through the gap, the defect's charge goes from +1 to 0. (+1/0) is shallow: no deeper state of its electron was found, and a hydrogen-like model with a calculated band mass of 0.27 free-electron masses binds it by roughly 0.017 eV. No negative state was found to be stable in the gap (though the crossing (+1/−1) lies only 0.30 eV inside the conduction band).", "Counting from the valence-band top, the study from r²SCAN's energies, in HSE06's gap of 3.3 eV, has (+1/0) shallow, about 0.017 eV from the conduction-band bottom by a hydrogen-like model.", "At a charge of +1, it has 6 O at 2.00 Å, where Sn had 6 O at 2.06 Å.", "In DD-RSH-CAM some of the charge is in a band at a charge of 0, so that state is left out.", "At a charge of −1 the extra electrons spread widely from each of the search's usual starting structures that settled in PBEsol, whose conduction band lies too low. So four distorted starting structures were relaxed again at a k-point where that band lies 0.11 eV higher. The lowest structure that kept those electrons localised was relaxed in r²SCAN at the usual k-point, and kept them there too.", "These further numbers aren't settled. A state at a charge of 0 isn't counted, since some of the charge is in a band. If it is counted, then by DD-RSH-CAM's own states, at +1, 0 and −1, (+1/0) lies 0.24 eV inside the conduction band. The energy of so spread an electron depends on the cell. At its one k-point, the perfect crystal's lowest empty level lies 0.84 eV above the conduction-band bottom, and the electron gains up to 0.40 eV by exchange with itself."]}, "run_times": {"this_property": ["Our DFT code, r²SCAN DFPT permittivity and Born charges with their ground state (30 atoms, 48 k-points, further k-points of its own for the field's response): 94 s on 16 vCPUs (AMD EPYC).", "Our DFT code, RPA@r²SCAN dielectric matrix at one q-point with its ground state (30 atoms, 4 k-points, 1,492 empty bands, 150 eV screening cutoff): 86 s on 16 vCPUs (Intel Xeon).", "Our DFT code, DD-RSH-CAM single point (30 atoms, 36 k-points): 3.3 min on 16 vCPUs (Intel Xeon).", "Our DFT code, r²SCAN single point (30 atoms, 36 k-points): 18 s on 4 vCPUs (Intel Xeon).", "Our DFT code, HSE06 single point (30 atoms, 36 k-points): 89 s on 16 vCPUs (AMD EPYC).", "Our DFT code, r²SCAN single point with band energies (30 atoms, 50 k-points, bands at 4 k-points): 29 s on 4 vCPUs (Intel Xeon Platinum 8488C).", "Our DFT code, r²SCAN DFPT Γ-point phonons, permittivity and Born charges with their ground state (30 atoms, 48 k-points, further k-points of its own for the field's response): 3.4 min on 16 vCPUs (AMD EPYC).", "pydefect, finite-size charge corrections, 19 runs: 2 to 4 s each on 4 vCPUs, summing to 48 s.", "Its runs, timed or not, include those on the perfect crystal, and the semilocal search for the defect's structures."]}}